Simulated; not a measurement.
{"subject": "A step of wet etching: the Si–N bond of SiF–NH at a corner of the cage Si₄(NH)₆, whose other corners bear H, attacked in water by OH⁻, with 3 further water molecules", "context": "The cluster is a free molecule that stands for one site of silicon nitride, with no lattice to hold it. The etchant is met in TMAH, KOH and ammonia baths. Clusters and etchants are crossed systematically, so this needn't be a workable etch, and one step's rate isn't a film's etch rate.", "cluster_smiles": "F[Si:1]12N[SiH]3N[SiH](N[SiH](N3)[NH:2]1)N2", "etchant_smiles": "[OH-:3]", "numbered_atoms": "1 is the centre, 2 leaves it, and 3 or an atom like it attacks. Protons on N, O, S and halogens are free to move, so the names are of the starting forms.", "total_charge": -1, "method": {"search": "A learned potential (OrbMol-v2), with a correction for the solvent that we fitted to DFT, searched at random for the complexes, intermediates and saddles, with protons passing directly or by way of the other molecules. It kept only paths on which the named etchant breaks the named bond, though a water may bind the centre too, and which leave the cluster's other bonds whole. So an attack by another of the molecules, on another bond or on a capping group may be faster. Most of that search ran on a quicker network that we taught to copy the potential, which then refined the lowest. All structures are closed shells, so no path by way of radicals, or of the solid's own electrons and holes, was searched.", "structures_and_vibrations": "B3LYP-D4 in PySCF, in a C-PCM continuum of water with SMD's radii (but at least 2 Å for metals), then converged the lowest candidates, followed each saddle downhill to both its ends by relaxations in short steps, and gave the vibrations, by differences of its forces. Its basis is def2-SVP on H to F, and def2-TZVP on heavier atoms without the main groups' f functions, with diffuse functions on N, chalcogens and halogens. Every structure, vibration and energy here is from DFT or beyond. ", "energies": "Final energies are single points by PySCF, in the def2-TZVPD basis with density fitting, in SMD's continuum of water at 25 °C, with SMD18's radii for Br and I and at least 2 Å for each metal. Elements past Kr have def2's scalar-relativistic core potentials, and there is no other relativity, no spin–orbit coupling and no counterpoise correction. The second continuum is C-PCM, with 1.2 times the van der Waals radii (1.32 Å for H, and at least 2.4 Å for metals) and no surface tensions. The values in a vacuum are on the same structures. There most ions with two or more negative charges don't bind their last electrons, which only the basis holds in. CCSD(T) is a composite estimate of its basis limit in a vacuum, with ωB97M-V's solvation energy added: Hartree–Fock in quadruple zeta, MP2's correlation extrapolated from triple and quadruple zeta (both by PySCF), and Psi4's DLPNO-CCSD(T) less its local MP2 in triple zeta, with its normal cut-offs, but for a tight one on pairs and looser ones on triples. The bases are jun-cc-pV(n+d)Z for H, B to F and Al to Cl, cc-pwCVnZ for the d block, and aug-cc-pwCVnZ less its highest diffuse shell for the heavier p block, with core potentials from Cu on. The d block's outer cores and the heavier p block's d shells are correlated, and other cores are frozen. On 14 small reactions of ours, the local approximation was 0.014 eV (0.6% of their mean size) from canonical CCSD(T) on average, and at most 0.04 eV (3%), and bound every complex a little too weakly.", "charges_and_bond_orders": "Charges, Wiberg's bond orders (both in intrinsic atomic orbitals) and frontier levels are ωB97M-V's in SMD. Atoms are numbered by their lines in that point's own structure, and angles are in degrees.", "free_energies": "A free energy adds to each method's energy the zero-point and thermal terms of a rigid rotor and harmonic oscillator, with Grimme's free-rotor entropy for soft modes, at 1 mol/L. Each state is the lowest arrangement that was found for it, with no symmetry number or entropy of conformers, so values are for one bond. Changes of conformer and of hydrogen bonds, the moves of protons away from an intermediate's centre or within the reactants' and products' complexes, and a metal's uptake of water are all taken to be fast.", "barriers_and_rates": "The barrier is the largest rise in free energy along the path, from the separate reactants, their complex, or any intermediate that is reached before that rise's top. B3LYP-D4, with estimated thermal terms, judges which minima off the path are so reached. But where such a minimum seemed deep enough to raise the barrier, and its way in lay within about 30 kJ/mol of that top, ωB97M-V at 25 °C settles it for all methods. Every method's barrier is along the path that is lowest by ωB97M-V, which needn't be its own lowest. Rates are Eyring's, with no tunnelling or recrossing. The continuum is that of pure water at 25 °C at every temperature, which is a rough stand-in for a hot or concentrated bath, and its own entropy is counted in the energy. Bringing molecules together costs a gas's entropy here, so a barrier from the separate reactants probably grows too fast with temperature, by roughly 15 kJ/mol in 100 K, and these rates give no reliable activation energy."}, "known_errors": "These calculations missed their check against measurements, in every method. On 31 measured rates of molecules in water, ωB97M-V's barriers are 13 kJ/mol (17%) off on average, which is over a hundredfold in rate. It orders 49 of 53 clearly different pairs of molecules' rates rightly, but its differences are about as far off as the measured ones are large. Against 19 etch rates of Si, Ge and their compounds, each taken as one site's barrier, it's 27 kJ/mol (30%) off, and orders only 16 of 21 clear pairs rightly, so it doesn't predict selectivities. Its 22 activation energies are 30 kJ/mol (51%) too low on average. No molecule tested an oxidation, fluoride's attack on Si, or any bond of Si or Ge but Si–O, and nothing tested HfO₂, ZrO₂, a low-k film or any III–V compound but AlN. For Si–N bonds, ωB97M-V's barriers are 38 kJ/mol (40%) too low on average against six etch rates of silicon nitride, and they wrongly make it faster than silica in dilute HF. Water's own path also runs in such a bath, so a barrier above water's doesn't mean that this etchant slows the step. In our own tests, three new searches in place of the one, with an earlier and less thorough way of following them up, moved 102 barriers by 4 kJ/mol (6%) on average, 13 of them by over 10, and by at most 26. Converging and vibrating the structures again in a triple-zeta basis on every atom moved 21 smaller cases' barriers by 1.2 kJ/mol (1.4%) on average, and by at most 4. The forces leave out the grid's response. Adding it, on a finer grid, moved 34 structures' free energies by 0.3 kJ/mol on average (0.4% of a typical barrier), and by at most 3.", "separate_reactants": {"about": "The zero of every level is the cluster alone at 1 mol/L, and the etchant together with its waters at 1 mol/L, each in the continuum.", "cluster": {"centre": "Si2", "centre's_charge": 1.85, "centre's_neighbours": [{"atoms": "Si2–N10", "group": "NH(Si), which leaves", "length_ang": 1.723, "bond_order": 0.77, "charge": -1.21, "hydrogen_bonds_accepted": 0}, {"atoms": "Si2–F1", "group": "F", "length_ang": 1.61, "bond_order": 0.65, "charge": -0.57, "hydrogen_bonds_accepted": 0, "angle_from_the_leaving_atom": 111}, {"atoms": "Si2–N3", "group": "NH(Si)", "length_ang": 1.723, "bond_order": 0.78, "charge": -1.21, "hydrogen_bonds_accepted": 0, "angle_from_the_leaving_atom": 109}, {"atoms": "Si2–N11", "group": "NH(Si)", "length_ang": 1.724, "bond_order": 0.76, "charge": -1.21, "hydrogen_bonds_accepted": 0, "angle_from_the_leaving_atom": 107}], "highest_filled_eV": -9.376, "lowest_empty_eV": 0.74}, "etchant_with_its_waters": {"molecules": "OH⁻ + 3 H₂O", "highest_filled_eV": -9.85}}, "mechanism": "associative: the centre takes a new group, and the bond breaks afterwards", "lowest_path_found": [{"point": "the reactants' complex", "molecules": "Si₄H₉N₆F + OH⁻ + 3 H₂O", "free_energy_at_25_C_kJ_per_mol": {"ωB97M-V": 32.6, "PBE0-D3(BJ)": 27.9, "r²SCAN-D4": 26.2, "LC-ωPBE-D3(BJ)": 35.2, "ωB97M-V in C-PCM": 34.3}, "energy_without_thermal_terms_by_ωB97M-V_kJ_per_mol": -41.2, "centre": "Si2", "centre's_charge": 1.84, "centre's_neighbours": [{"atoms": "Si2–N10", "group": "NH(Si), which leaves", "length_ang": 1.734, "bond_order": 0.74, "charge": -1.19, "hydrogen_bonds_accepted": 1}, {"atoms": "Si2–F1", "group": "F", "length_ang": 1.609, "bond_order": 0.65, "charge": -0.57, "hydrogen_bonds_accepted": 0, "angle_from_the_leaving_atom": 110}, {"atoms": "Si2–N3", "group": "NH(Si)", "length_ang": 1.722, "bond_order": 0.78, "charge": -1.2, "hydrogen_bonds_accepted": 0, "angle_from_the_leaving_atom": 109}, {"atoms": "Si2–N11", "group": "NH(Si)", "length_ang": 1.709, "bond_order": 0.78, "charge": -1.22, "hydrogen_bonds_accepted": 0, "angle_from_the_leaving_atom": 107}]}, {"point": "saddle 1", "what": "Between the two ends of its descents, Si2–O13 forms.", "unstable_mode_per_cm": "149i", "that_mode_mostly_changes": ["Si2–O13"], "free_energy_at_25_C_kJ_per_mol": {"ωB97M-V": 51.0, "PBE0-D3(BJ)": 54.5, "r²SCAN-D4": 48.1, "LC-ωPBE-D3(BJ)": 56.3, "ωB97M-V in C-PCM": 51.3}, "energy_without_thermal_terms_by_ωB97M-V_kJ_per_mol": -24.2, "centre": "Si2", "centre's_charge": 1.79, "centre's_neighbours": [{"atoms": "Si2–N10", "group": "NH(Si), which leaves", "length_ang": 1.747, "bond_order": 0.72, "charge": -1.17, "hydrogen_bonds_accepted": 1}, {"atoms": "Si2–F1", "group": "F", "length_ang": 1.618, "bond_order": 0.63, "charge": -0.57, "hydrogen_bonds_accepted": 0, "angle_from_the_leaving_atom": 120}, {"atoms": "Si2–N3", "group": "NH(Si)", "length_ang": 1.758, "bond_order": 0.72, "charge": -1.21, "hydrogen_bonds_accepted": 0, "angle_from_the_leaving_atom": 102}, {"atoms": "Si2–N11", "group": "NH(Si)", "length_ang": 1.74, "bond_order": 0.75, "charge": -1.19, "hydrogen_bonds_accepted": 0, "angle_from_the_leaving_atom": 112}, {"atoms": "Si2–O13", "group": "OH", "length_ang": 2.537, "bond_order": 0.17, "charge": -0.94, "hydrogen_bonds_accepted": 2, "angle_from_the_leaving_atom": 77}]}, {"point": "intermediate 1", "what": "an adduct", "molecules": "Si₄H₁₀N₆OF⁻ + 3 H₂O", "free_energy_at_25_C_kJ_per_mol": {"ωB97M-V": -12.7, "PBE0-D3(BJ)": -9.1, "r²SCAN-D4": -14.2, "LC-ωPBE-D3(BJ)": -11.8, "ωB97M-V in C-PCM": -9.8}, "energy_without_thermal_terms_by_ωB97M-V_kJ_per_mol": -95.5, "centre": "Si2", "centre's_charge": 1.76, "centre's_neighbours": [{"atoms": "Si2–N10", "group": "NH(Si), which leaves", "length_ang": 1.786, "bond_order": 0.66, "charge": -1.16, "hydrogen_bonds_accepted": 1}, {"atoms": "Si2–F1", "group": "F", "length_ang": 1.845, "bond_order": 0.4, "charge": -0.66, "hydrogen_bonds_accepted": 1, "angle_from_the_leaving_atom": 87}, {"atoms": "Si2–N3", "group": "NH(Si)", "length_ang": 1.857, "bond_order": 0.57, "charge": -1.16, "hydrogen_bonds_accepted": 1, "angle_from_the_leaving_atom": 94}, {"atoms": "Si2–N11", "group": "NH(Si)", "length_ang": 1.774, "bond_order": 0.71, "charge": -1.19, "hydrogen_bonds_accepted": 0, "angle_from_the_leaving_atom": 113}, {"atoms": "Si2–O12", "group": "OH", "length_ang": 1.686, "bond_order": 0.72, "charge": -0.91, "hydrogen_bonds_accepted": 0, "angle_from_the_leaving_atom": 124}]}, {"point": "saddle 2", "what": "Between the two ends of its descents, H28 moves from O14 to N10.", "unstable_mode_per_cm": "1102i", "that_mode_mostly_changes": ["O14–H28", "N10–H28"], "free_energy_at_25_C_kJ_per_mol": {"ωB97M-V": 5.4, "PBE0-D3(BJ)": 1.9, "r²SCAN-D4": -6.1, "LC-ωPBE-D3(BJ)": 3.5, "ωB97M-V in C-PCM": 3.5}, "energy_without_thermal_terms_by_ωB97M-V_kJ_per_mol": -68.7, "centre": "Si2", "centre's_charge": 1.78, "centre's_neighbours": [{"atoms": "Si2–N10", "group": "NH₂(Si), which leaves", "length_ang": 1.934, "bond_order": 0.5, "charge": -1.07, "hydrogen_bonds_accepted": 0}, {"atoms": "Si2–F1", "group": "F", "length_ang": 1.77, "bond_order": 0.46, "charge": -0.67, "hydrogen_bonds_accepted": 0, "angle_from_the_leaving_atom": 173}, {"atoms": "Si2–N3", "group": "NH(Si)", "length_ang": 1.78, "bond_order": 0.68, "charge": -1.17, "hydrogen_bonds_accepted": 1, "angle_from_the_leaving_atom": 93}, {"atoms": "Si2–N11", "group": "NH(Si)", "length_ang": 1.767, "bond_order": 0.71, "charge": -1.2, "hydrogen_bonds_accepted": 0, "angle_from_the_leaving_atom": 94}, {"atoms": "Si2–O12", "group": "OH", "length_ang": 1.695, "bond_order": 0.7, "charge": -0.87, "hydrogen_bonds_accepted": 1, "angle_from_the_leaving_atom": 86}], "other_changing_bonds": [{"atoms": "N10–H28", "length_ang": 1.29, "bond_order": 0.44}, {"atoms": "O14–H28", "length_ang": 1.242, "bond_order": 0.41}]}, {"point": "intermediate 2", "what": "an adduct", "molecules": "Si₄H₁₁N₆OF + OH⁻ + 2 H₂O", "free_energy_at_25_C_kJ_per_mol": {"ωB97M-V": -6.8, "PBE0-D3(BJ)": -4.9, "r²SCAN-D4": -11.7, "LC-ωPBE-D3(BJ)": -6.3, "ωB97M-V in C-PCM": -5.8}, "energy_without_thermal_terms_by_ωB97M-V_kJ_per_mol": -84.1, "centre": "Si2", "centre's_charge": 1.8, "centre's_neighbours": [{"atoms": "Si2–N10", "group": "NH₂(Si), which leaves", "length_ang": 2.037, "bond_order": 0.4, "charge": -0.98, "hydrogen_bonds_accepted": 0}, {"atoms": "Si2–F1", "group": "F", "length_ang": 1.731, "bond_order": 0.49, "charge": -0.66, "hydrogen_bonds_accepted": 0, "angle_from_the_leaving_atom": 173}, {"atoms": "Si2–N3", "group": "NH(Si)", "length_ang": 1.765, "bond_order": 0.69, "charge": -1.18, "hydrogen_bonds_accepted": 1, "angle_from_the_leaving_atom": 92}, {"atoms": "Si2–N11", "group": "NH(Si)", "length_ang": 1.756, "bond_order": 0.72, "charge": -1.2, "hydrogen_bonds_accepted": 0, "angle_from_the_leaving_atom": 91}, {"atoms": "Si2–O12", "group": "OH", "length_ang": 1.68, "bond_order": 0.73, "charge": -0.91, "hydrogen_bonds_accepted": 0, "angle_from_the_leaving_atom": 83}]}, {"point": "saddle 3", "what": "Between the two ends of its descents, Si2–N10 breaks.", "unstable_mode_per_cm": "127i", "that_mode_mostly_changes": ["Si2–N10"], "free_energy_at_25_C_kJ_per_mol": {"ωB97M-V": -4.9, "PBE0-D3(BJ)": -1.1, "r²SCAN-D4": -9.6, "LC-ωPBE-D3(BJ)": -0.4, "ωB97M-V in C-PCM": -1.8}, "energy_without_thermal_terms_by_ωB97M-V_kJ_per_mol": -77.7, "centre": "Si2", "centre's_charge": 1.83, "centre's_neighbours": [{"atoms": "Si2–N10", "group": "NH₂(Si), which leaves", "length_ang": 2.396, "bond_order": 0.23, "charge": -1.0, "hydrogen_bonds_accepted": 0}, {"atoms": "Si2–F1", "group": "F", "length_ang": 1.674, "bond_order": 0.54, "charge": -0.63, "hydrogen_bonds_accepted": 0, "angle_from_the_leaving_atom": 173}, {"atoms": "Si2–N3", "group": "NH(Si)", "length_ang": 1.745, "bond_order": 0.73, "charge": -1.19, "hydrogen_bonds_accepted": 1, "angle_from_the_leaving_atom": 87}, {"atoms": "Si2–N11", "group": "NH(Si)", "length_ang": 1.735, "bond_order": 0.76, "charge": -1.2, "hydrogen_bonds_accepted": 0, "angle_from_the_leaving_atom": 85}, {"atoms": "Si2–O12", "group": "OH", "length_ang": 1.657, "bond_order": 0.75, "charge": -0.89, "hydrogen_bonds_accepted": 0, "angle_from_the_leaving_atom": 82}]}, {"point": "the products' complex", "molecules": "Si₄H₁₀N₆OF⁻ + 3 H₂O", "free_energy_at_25_C_kJ_per_mol": {"ωB97M-V": -113.0, "PBE0-D3(BJ)": -111.0, "r²SCAN-D4": -120.8, "LC-ωPBE-D3(BJ)": -106.8, "ωB97M-V in C-PCM": -114.3}, "energy_without_thermal_terms_by_ωB97M-V_kJ_per_mol": -178.2, "centre": "Si2", "centre's_charge": 1.83, "centre's_neighbours": [{"atoms": "Si2–N10", "group": "NH₂(Si), which leaves", "length_ang": 4.65, "bond_order": 0, "charge": -1.03, "hydrogen_bonds_accepted": 1}, {"atoms": "Si2–F1", "group": "F", "length_ang": 1.651, "bond_order": 0.57, "charge": -0.61, "hydrogen_bonds_accepted": 0}, {"atoms": "Si2–N3", "group": "NH(Si)", "length_ang": 1.729, "bond_order": 0.74, "charge": -1.21, "hydrogen_bonds_accepted": 0}, {"atoms": "Si2–N11", "group": "NH(Si)", "length_ang": 1.725, "bond_order": 0.74, "charge": -1.22, "hydrogen_bonds_accepted": 0}, {"atoms": "Si2–O13", "group": "O", "length_ang": 1.588, "bond_order": 0.98, "charge": -1.09, "hydrogen_bonds_accepted": 2}]}], "barrier": {"at_25_C_kJ_per_mol": {"ωB97M-V": 51.0, "PBE0-D3(BJ)": 54.5, "r²SCAN-D4": 48.1, "LC-ωPBE-D3(BJ)": 56.3, "ωB97M-V in C-PCM": 51.3}, "range_over_the_methods_kJ_per_mol": 8.2, "that_range_as_percent_of_ωB97M-V's_barrier": 16, "by_ωB97M-V_it_runs": "from the separate reactants to saddle 1", "its_parts_by_ωB97M-V_kJ_per_mol": {"energy_in_a_vacuum": -77.6, "the_continuum": 53.4, "zero_point_energy": 15.4, "thermal_enthalpy": -3.9, "minus_T_times_entropy": 63.7}, "the_same_rise_by_the_structures'_B3LYP-D4_kJ_per_mol": 50.5}, "rates": [{"celsius": 25, "barrier_by_ωB97M-V_kJ_per_mol": 51.0, "log10_of_the_rate_per_second_with_1_mol_per_L_of_etchant": {"ωB97M-V": 3.9, "PBE0-D3(BJ)": 3.2, "r²SCAN-D4": 4.4, "LC-ωPBE-D3(BJ)": 2.9, "ωB97M-V in C-PCM": 3.8}, "log10_of_the_dilute_rate_constant_from_the_separate_reactants_by_ωB97M-V_L_per_mol_s": 3.9}, {"celsius": 80, "barrier_by_ωB97M-V_kJ_per_mol": 62.6, "log10_of_the_rate_per_second_with_1_mol_per_L_of_etchant": {"ωB97M-V": 3.6, "PBE0-D3(BJ)": 3.1, "r²SCAN-D4": 4.0, "LC-ωPBE-D3(BJ)": 2.8, "ωB97M-V in C-PCM": 3.6}}], "net_reaction": {"about": "That bond's reaction with the neutral reagent, between separate molecules in the continuum with no explicit water, each at 1 mol/L but for water, which is pure. Against eight measured equilibria, ωB97M-V's net reactions are 28 kJ/mol (109%) too favourable for the four in which HF replaces a borate's OH, and 6 (47%) off on average for the rest.", "smiles": "F[Si]12N[SiH]3N[SiH](N[SiH](N3)N1)N2 + O >> N[SiH]1N[SiH]2N[SiH](N1)N[Si](O)(F)N2", "free_energy_at_25_C_kJ_per_mol": {"ωB97M-V": -88.1, "PBE0-D3(BJ)": -91.2, "r²SCAN-D4": -98.9, "LC-ωPBE-D3(BJ)": -86.7, "CCSD(T)": -89.2, "ωB97M-V in C-PCM": -91.0}, "energy_without_thermal_terms_by_ωB97M-V_kJ_per_mol": -118.8}, "other_saddles_or_held_points": {"about": "These are the structures' own B3LYP-D4 energies, with no thermal terms, above the reactants' complex. None is on the paths above.", "list": [{"between": ["the products' complex", "intermediate 1"], "is_a_saddle": true, "energy_kJ_per_mol": -17.1, "changing_bonds_ang": ["Si–N 1.98", "N–H 1.27", "O–H 1.25"]}]}, "starts_in_the_search": 9280, "series": ["SiR with three bridges to the cage Si₄(NH)₆, in which what changes is the group R on the centre", "SiF–NH at a corner of the cage Si₄(NH)₆, whose other corners bear H with each etchant"], "structures_ang": {"the separate cluster": ["F -3.182 -0.914 0.472", "Si -1.645 -0.491 0.247", "N -1.449 1.211 0.435", "Si 0.210 1.754 0.181", "N 0.699 1.218 -1.409", "Si 0.542 -0.492 -1.682", "N 1.494 -1.268 -0.445", "Si 1.072 -0.870 1.192", "N 1.202 0.872 1.303", "N -0.619 -1.300 1.371", "N -1.114 -0.940 -1.330", "H -2.144 1.780 -0.058", "H 0.301 3.217 0.324", "H 0.364 1.815 -2.169", "H 0.946 -0.889 -3.042", "H 2.503 -1.236 -0.612", "H 1.910 -1.532 2.207", "H 1.172 1.246 2.256", "H -0.931 -1.275 2.346", "H -1.331 -1.907 -1.588"], "the reactants' complex": ["F -0.777 -1.838 -2.557", "Si -0.123 -1.536 -1.119", "N 0.432 -2.993 -0.386", "Si 1.170 -2.758 1.187", "N -0.048 -1.964 2.146", "Si -0.629 -0.448 1.504", "N 0.783 0.590 1.257", "Si 2.018 -0.107 0.237", "N 2.478 -1.626 0.961", "N 1.213 -0.446 -1.294", "N -1.246 -0.779 -0.076", "O -2.574 1.326 -1.428", "O 0.264 3.184 0.141", "O -2.578 3.036 0.560", "O -0.215 1.963 -2.318", "H -0.254 -3.754 -0.401", "H 1.624 -4.027 1.781", "H 0.131 -1.946 3.153", "H -1.588 0.202 2.411", "H 1.182 0.910 2.146", "H 3.185 0.768 0.039", "H 3.347 -2.032 0.604", "H 1.884 -0.705 -2.024", "H -1.785 0.001 -0.525", "H -3.315 1.236 -2.044", "H 0.427 2.318 0.587", "H 0.121 2.905 -0.795", "H -2.671 2.388 -0.212", "H -1.617 3.228 0.549", "H -1.165 1.713 -2.040", "H 0.327 1.192 -2.044"], "saddle 1": ["F 1.009 -2.174 1.143", "Si 0.565 -0.666 0.757", "N 2.062 0.192 1.094", "Si 2.055 1.922 0.922", "N 0.751 2.573 1.889", "Si -0.777 1.796 1.602", "N -1.113 2.037 -0.106", "Si 0.119 1.465 -1.210", "N 1.604 2.223 -0.733", "N 0.284 -0.250 -0.916", "N -0.592 0.076 1.825", "O 1.736 -2.220 -2.418", "O -1.461 -2.068 0.149", "O -0.397 -3.748 -1.480", "O -3.154 -0.134 -0.489", "H 2.498 -0.132 1.961", "H 3.352 2.517 1.294", "H 0.992 2.709 2.874", "H -1.857 2.341 2.444", "H -1.452 2.978 -0.326", "H -0.238 1.741 -2.613", "H 2.375 2.087 -1.391", "H -0.535 -0.758 -1.258", "H -1.489 -0.414 1.812", "H 1.428 -1.394 -1.980", "H -1.732 -2.577 0.925", "H -0.853 -3.085 -0.829", "H 1.021 -2.852 -2.167", "H -1.067 -3.952 -2.149", "H -2.544 -0.895 -0.228", "H -2.588 0.661 -0.400"], "intermediate 1": ["F 0.791 0.082 2.701", "Si 0.450 -0.660 1.047", "N 0.032 -1.525 -0.542", "Si 0.042 -0.708 -2.066", "N 1.594 0.074 -2.290", "Si 2.065 0.982 -0.880", "N 0.816 2.204 -0.631", "Si -0.826 1.572 -0.511", "N -1.145 0.547 -1.877", "N -0.864 0.538 0.879", "N 2.026 -0.046 0.513", "O 0.292 -2.121 1.872", "O -3.382 -0.759 1.001", "O -2.307 -2.955 -0.364", "O 1.309 2.805 2.205", "H 0.666 -2.329 -0.599", "H -0.238 -1.602 -3.209", "H 2.328 -0.519 -2.685", "H 3.386 1.622 -1.050", "H 0.896 3.004 -1.265", "H -1.783 2.691 -0.427", "H -1.355 1.058 -2.737", "H -0.925 1.100 1.730", "H 2.561 0.349 1.288", "H -2.519 -0.271 0.962", "H -1.444 -2.427 -0.406", "H -3.161 -1.602 0.548", "H -2.115 -3.698 0.226", "H 0.474 -2.025 2.817", "H 1.165 1.889 2.519", "H 1.171 2.730 1.231"], "saddle 2": ["F 0.955 1.054 2.764", "Si 0.635 0.708 1.058", "N -0.604 -0.474 1.542", "Si -0.483 -2.091 0.914", "N 1.174 -2.613 1.051", "Si 2.375 -1.621 0.256", "N 1.902 -1.623 -1.423", "Si 0.299 -1.003 -1.649", "N -0.808 -2.025 -0.795", "N 0.201 0.555 -0.820", "N 2.238 -0.013 0.877", "O 0.382 2.373 0.867", "O -3.177 0.504 0.763", "O -2.043 1.535 -1.455", "O -0.816 3.915 -1.130", "H -0.673 -0.484 2.563", "H -1.406 -3.003 1.616", "H 1.293 -3.613 0.865", "H 3.737 -2.160 0.443", "H 2.592 -1.257 -2.083", "H -0.044 -0.856 -3.077", "H -1.788 -1.883 -1.051", "H 0.842 1.213 -1.278", "H 2.786 0.113 1.731", "H 0.527 2.855 1.694", "H -2.324 0.139 1.103", "H -2.890 0.901 -0.102", "H -0.955 1.042 -1.118", "H -2.267 1.162 -2.320", "H -0.287 3.511 -0.408", "H -1.371 3.138 -1.398"], "intermediate 2": ["F 1.050 1.221 3.098", "Si 0.834 0.983 1.396", "N -0.464 -0.188 1.643", "Si -0.356 -1.756 0.894", "N 1.274 -2.335 1.110", "Si 2.556 -1.328 0.486", "N 2.215 -1.197 -1.220", "Si 0.643 -0.576 -1.555", "N -0.557 -1.566 -0.822", "N 0.548 0.959 -0.621", "N 2.414 0.242 1.204", "O 0.553 2.628 1.206", "O -2.940 1.118 0.911", "O -2.012 1.792 -1.458", "O -2.985 -0.415 -2.372", "H -0.646 -0.276 2.646", "H -1.353 -2.678 1.470", "H 1.382 -3.321 0.854", "H 3.890 -1.908 0.734", "H 2.962 -0.820 -1.808", "H 0.414 -0.323 -2.987", "H -1.502 -1.360 -1.171", "H 1.245 1.629 -0.962", "H 2.958 0.322 2.065", "H 0.595 3.109 2.045", "H -2.136 0.640 1.218", "H -2.654 1.441 -0.001", "H -0.383 1.400 -0.831", "H -2.312 2.626 -1.846", "H -2.617 0.494 -2.073", "H -2.616 -0.558 -3.255"], "saddle 3": ["F 1.077 1.109 3.343", "Si 0.861 0.944 1.691", "N -0.439 -0.218 1.740", "Si -0.323 -1.755 0.920", "N 1.310 -2.323 1.132", "Si 2.577 -1.283 0.535", "N 2.249 -1.136 -1.167", "Si 0.667 -0.547 -1.540", "N -0.523 -1.542 -0.787", "N 0.542 0.993 -0.683", "N 2.410 0.256 1.320", "O 0.539 2.561 1.525", "O -2.869 1.154 0.921", "O -2.119 1.851 -1.502", "O -2.969 -0.440 -2.325", "H -0.736 -0.344 2.713", "H -1.321 -2.684 1.481", "H 1.427 -3.292 0.820", "H 3.925 -1.827 0.781", "H 2.999 -0.755 -1.748", "H 0.454 -0.422 -2.996", "H -1.471 -1.352 -1.139", "H 1.271 1.654 -0.968", "H 3.070 0.387 2.089", "H 0.291 2.886 0.651", "H -2.064 0.671 1.212", "H -2.621 1.470 -0.008", "H -0.374 1.442 -0.879", "H -2.578 2.624 -1.860", "H -2.647 0.499 -2.057", "H -2.614 -0.584 -3.214"], "the products' complex": ["F 0.382 -2.659 2.847", "Si 0.041 -1.499 1.722", "N 1.324 -0.340 1.775", "Si 2.590 0.045 0.660", "N 2.693 -1.345 -0.368", "Si 1.176 -1.758 -1.100", "N 0.588 -0.306 -1.848", "Si 0.934 1.360 -1.539", "N 2.192 1.393 -0.351", "N -0.539 2.159 -1.090", "N 0.170 -2.293 0.195", "O -2.802 0.611 -1.959", "O -1.380 -0.894 2.091", "O -3.203 -1.116 0.208", "O -1.589 1.731 1.805", "H 1.110 0.433 2.409", "H 3.858 0.360 1.353", "H 3.483 -1.313 -1.016", "H 1.292 -2.840 -2.101", "H -0.303 -0.422 -2.337", "H 1.369 2.087 -2.760", "H 2.540 2.317 -0.089", "H -0.624 3.139 -1.363", "H -0.533 -3.001 -0.017", "H -2.025 1.174 -1.719", "H -2.512 -1.038 0.940", "H -0.853 2.054 -0.117", "H -2.925 0.017 -1.183", "H -4.048 -0.918 0.636", "H -0.916 2.124 2.379", "H -1.489 0.739 1.938"]}, "run_times": ["search by a learned potential (OrbMol-v2) plus a model of solvation (31 atoms): 1,115 s on 32 vCPUs (AMD EPYC).", "convergence of saddles, with the descents to their ends, by B3LYP-D4 in C-PCM water, in PySCF, 4 runs (31 atoms): 865 to 1,508 s each on 16 vCPUs (AMD EPYC, Intel Xeon).", "relaxation of the lowest candidates by B3LYP-D4 in C-PCM water, in PySCF, 5 runs (31 atoms): 85 to 741 s each on 16 vCPUs (AMD EPYC).", "vibrations by B3LYP-D4 in C-PCM water, in PySCF, 7 runs (31 atoms): 835 to 1,253 s each on 32 vCPUs (AMD EPYC).", "search by a learned potential (OrbMol-v2) plus a model of solvation, 3 runs (11 to 23 atoms): 172 to 409 s each on 16 vCPUs (AMD EPYC).", "relaxation of the lowest candidates by B3LYP-D4 in C-PCM water, in PySCF, 2 runs (20 to 23 atoms): 227 to 390 s each on 8 vCPUs (AMD EPYC, Intel Xeon).", "vibrations by B3LYP-D4 in C-PCM water, in PySCF, 2 runs (20 to 23 atoms): 473 to 511 s each on 16 vCPUs (AMD EPYC).", "relaxation of the lowest candidates by B3LYP-D4 in C-PCM water, in PySCF, 2 runs (3 to 11 atoms): 17 to 108 s each on 4 vCPUs (AMD EPYC).", "vibrations by B3LYP-D4 in C-PCM water, in PySCF, 2 runs (3 to 11 atoms): 7 to 101 s each on 4 vCPUs (AMD EPYC).", "search by a learned potential (OrbMol-v2) plus a model of solvation (3 atoms): 10 s on 4 vCPUs (AMD EPYC).", "def2-TZVPD single points in PySCF, in four functionals in SMD water, and in ωB97M-V also in C-PCM and a vacuum, 7 runs (31 atoms): 774 to 1,183 s each on 8 vCPUs (AMD EPYC, Intel Xeon).", "def2-TZVPD single points in PySCF, in four functionals in SMD water, and in ωB97M-V also in C-PCM and a vacuum, 4 runs (3 to 23 atoms): 18 to 874 s each on 4 vCPUs (AMD EPYC)."]}